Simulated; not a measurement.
{"subject": "Diffusion of one Pt adatom at a close-packed step of V(110)", "series": ["Adatoms at a close-packed step of V(110), in which the adatom changes", "Pt adatoms at a close-packed step of metals' bcc (110) faces, in which the substrate's metal changes"], "substrate": "The cell has V₈₀ and one adatom, in 10.25 × 11.07 Å at 90°, and is 24.1 Å high. It was cut from the bcc crystal (a = 2.959 Å in PBEsol), with close-packed rows along x, and its lowest 40 atoms are held. The slab is the vicinal (5 4 1) face, whose straight steps have no kinks and lie only four or five rows apart. In PBEsol the slab's moments of over 0.3 μB are all parallel. The clean slab was relaxed in each semilocal method, also from one random shake, which found nothing lower by over 0.02 eV. No other reconstruction was tried, whatever the real face does.", "method": {"PBEsol": "Plane-wave PAW in the DFT code, with a cutoff of 420 eV (the middle of a smooth one), 3 × 3 k-points centred on Γ, Gaussian smearing of 0.15 eV extrapolated to zero, and a dipole correction. Spin is collinear, with a free moment. Each site and saddle is converged to 0.03 eV/Å on DFT's own forces, and each saddle's DFT curvature along its path is negative or nearly zero, unless a doubt says otherwise. Forces had an SCF tolerance of 1e-6 eV an atom, which is looser than the default. Each energy had the default, and the program's search for lower electronic states. In a magnetic slab that search keeps the order of the slab's moments.", "r²SCAN+rVV10": "Converged in the same way at its own lattice constant (+0.6%), with a cutoff of 570 eV. PBEsol's points didn't give its barriers, so it had a search of its own, from those paths.", "RPBE": "Converged in the same way at its own lattice constant (+2.1%), with a cutoff of 420 eV. Its points began at PBEsol's, and it had no search of its own for other sites or paths.", "search": "The learned potential PET-OMat-S v1.0.0 and then PET-OMAD-S v1.0.0, corrected to this case's 46 PBEsol points, proposed the structures. From 21 unlike places it found 4 sites and traced 5 paths between sites, and 2 exchanges with one surface atom, of which DFT followed the lowest if it came within about 0.6 eV of the hops. Every energy here is DFT's, but which sites a saddle joins, and the stability of each point in other directions, rest on that corrected potential.", "left_out": "The energies have no zero-point or thermal part, and no spin–orbit coupling. The cell is neutral, and the surface has no defects but those named."}, "known_errors": ["Against 5 measured barriers along steps, r²SCAN+rVV10's median error is 35% (0.27 eV), and against 10 measured Ehrlich–Schwoebel barriers it is 0.15 eV (120% of their mean size), with 0.68 eV the worst. PBEsol's are 39% and 136%, and RPBE's 30% and 98%. Always guessing the median measured value would err by 18% and 0.05 eV (44%), so both miss our marks. It was noticed afterwards that one measured descent probably counts from a trap at the step's brink. Counted so, r²SCAN+rVV10's median error falls to 0.10 eV (85%), which still misses. Real steps have kinks, at which descent can be easier. On flat faces, mostly of metals, r²SCAN+rVV10's barriers have a median error of 26% against 87 measurements, which misses our mark of 20%.", "Against 26 measured adsorption energies of metal atoms, nearly all on metals, r²SCAN+rVV10's median error is 26% (0.53 eV; always guessing the measured median gives 15%), and it binds too strongly in 21. That misses our mark of 10%.", "A harder search from other starts, begun on another potential, was made for 7 random cases of this sort (1 slower one had not ended, and may do worse). It changed none of 27 barriers by over 0.03 eV, and 1 more had a value in only one of the searches. Rearranged structures are only met by chance, and it met one over 0.1 eV below the usual search's lowest in none of those cases.", "In 4 random cases at steps, one more layer with a finer k-mesh and more vacuum changed barriers by a mean of 0.02 eV (4% of their mean size) and at most 0.05 eV, and adsorption energies by a mean of 0.01 eV (1% or less of their mean size) and at most 0.01 eV. It changed one case's Ehrlich–Schwoebel barriers by more, from +0.09 to -0.06 eV by a hop, and from -0.07 to -0.16 by exchange. Wider terraces weren't tried. "], "meanings": "An adsorption energy is from the clean slab and the free atom, and is negative where the atom binds. The terrace's hop runs along the step, between the first and second rows behind the edge's own. A barrier for descending counts from the lowest site at the brink, or from the terrace's if the brink has none. An Ehrlich–Schwoebel barrier is the descent's saddle less that of the terrace's hop. In an exchange the adatom takes the place of an atom of the edge, and pushes it out to the step's foot. Exchange on the terrace and along the foot isn't covered, though on some (100) faces it is the terrace's easier move.", "doubts": ["Some of these results are doubtful; see the notes after them."], "energies_eV": {"barrier for hopping on the terrace": {"PBEsol": 0.445, "r²SCAN+rVV10": 0.527, "RPBE": 0.427}, "barrier for hopping along the step's foot": {"PBEsol": 0.458, "r²SCAN+rVV10": 0.484, "RPBE": 0.421}, "barrier for descending by a hop": {"PBEsol": 1.323, "r²SCAN+rVV10": 1.468, "RPBE": 1.162}, "Ehrlich–Schwoebel barrier, by a hop": {"PBEsol": 1.01, "r²SCAN+rVV10": 1.151, "RPBE": 0.875}, "barrier for descending by exchange": {"PBEsol": 0.369, "r²SCAN+rVV10": 0.289, "RPBE": 0.36}, "Ehrlich–Schwoebel barrier, by exchange": {"PBEsol": 0.056, "r²SCAN+rVV10": -0.029, "RPBE": 0.073}, "energy at the step's foot, from the terrace": {"PBEsol": -0.591, "r²SCAN+rVV10": -0.395, "RPBE": -0.361}, "adsorption energy at the step's foot": {"PBEsol": -8.013, "r²SCAN+rVV10": -7.615, "RPBE": -6.639}}, "agreement_between_methods": ["The barrier for hopping along the step's foot spans 0.063 eV among these 3 methods, or 14% of their mean size.", "They disagree on the sign of the Ehrlich–Schwoebel barrier, by exchange.", "The adsorption energy at the step's foot spans 1.374 eV among these 3 methods, or 19% of their mean size.", "Of descent by a hop and descent by exchange, descent by exchange is lower in PBEsol, r²SCAN+rVV10 and RPBE."], "rates_per_second": {"about": "At 25, 100, 250 and 400 °C, for crossing one copy of that saddle from the site that its barrier counts from, by transition-state theory with no tunnelling or recrossing. Every method takes PBEsol's prefactors, which treat the adatom alone, on a held slab, as a quantum harmonic oscillator. The prefactors haven't been checked against measurements, and an error of 0.1 eV in a barrier changes a rate 49-fold at 25 °C and 5.6-fold at 400 °C.", "hopping on the terrace": {"prefactor": "1.4e12, 1.4e12, 1.4e12, 1.4e12 (from vibrations of 1.4, 2.6 and 4.5 THz at the site, and 2.6 and 4.5 THz across the saddle)", "PBEsol": "4.1e4, 1.3e6, 7.0e7, 6.3e8", "r²SCAN+rVV10": "1.7e3, 1.0e5, 1.1e7, 1.5e8", "RPBE": "8.2e4, 2.3e6, 1.0e8, 8.6e8", "fastest_over_slowest": "49, 22, 9.2, 5.6"}, "hopping along the step's foot": {"prefactor": "1.6e12, 1.6e12, 1.6e12, 1.6e12 (from vibrations of 1.8, 2.5 and 3.9 THz at the site, and 2.7 and 3.9 THz across the saddle)", "PBEsol": "3.0e4, 1.1e6, 6.3e7, 6.1e8", "r²SCAN+rVV10": "1.1e4, 4.7e5, 3.5e7, 3.9e8", "RPBE": "1.2e5, 3.4e6, 1.4e8, 1.1e9", "fastest_over_slowest": "12, 7.1, 4, 3"}, "descending by a hop": {"prefactor": "1.5e12, 1.5e12, 1.5e12, 1.4e12 (from vibrations of 1.5, 2.4 and 4.4 THz at the site, and 2.5 and 4.4 THz across the saddle)", "PBEsol": "6.3e-11, 2.0e-6, 2.6e-1, 1.8e2", "r²SCAN+rVV10": "2.2e-13, 2.2e-8, 1.0e-2, 1.5e1", "RPBE": "3.3e-8, 2.9e-4, 9.3e0, 2.9e3", "fastest_over_slowest": "1.5e5, 1.4e4, 8.9e2, 2.0e2"}, "descending by exchange": {"prefactor": "1.4e12, 1.4e12, 1.4e12, 1.4e12 (assumed to be that for hopping on the terrace, so these rates may be tenfold off or more)", "PBEsol": "7.9e5, 1.4e7, 3.8e8, 2.3e9", "r²SCAN+rVV10": "1.8e7, 1.7e8, 2.2e9, 9.3e9", "RPBE": "1.1e6, 1.9e7, 4.6e8, 2.7e9", "fastest_over_slowest": "23, 12, 5.9, 4"}}, "sites_and_saddles_in_PBEsol": {"terrace site": {"nearest_neighbours_A": "2 V at 2.39, 1 V at 2.67, 1 V at 2.70", "distance_beyond_the_edge's_row_A": -3.54, "height_over_the_edge's_row_A": 1.94, "most_displaced_atom_of_the_slab": "V, by 0.11 Å", "adatom's_Bader_charge_e": -0.97, "adatom's_Hirshfeld_moment_muB_along_the_top_layer's": 0.0, "change_in_the_work_function_eV": -0.12, "atoms_around_the_adatom_A": "Pt 0.00 0.00 0.00; V -0.89 -1.59 -1.54; V 0.94 0.93 -1.99; V -1.64 0.88 -1.92; V 1.68 -1.49 -1.50; V 0.04 -0.66 -3.72; V 0.10 3.24 -2.36; V -3.40 -1.52 -1.57; V 3.47 0.87 -2.00; V 0.06 -3.94 -1.26"}, "saddle on the terrace": {"energy_over_the_terrace_site_eV": 0.445, "nearest_neighbours_A": "1 V at 2.35, 1 V at 2.36", "distance_beyond_the_edge's_row_A": -3.54, "height_over_the_edge's_row_A": 1.95, "most_displaced_atom_of_the_slab": "V, by 0.29 Å", "adatom's_Bader_charge_e": -0.96, "adatom's_Hirshfeld_moment_muB_along_the_top_layer's": 0.0, "change_in_the_work_function_eV": -0.1, "adatom's_rough_share_of_the_motion_along_the_path": 0.94, "atoms_around_the_adatom_A": "Pt 0.00 0.00 0.00; V 0.51 -1.66 -1.58; V -0.49 1.02 -2.06; V -2.01 -1.43 -1.46; V 2.04 0.85 -1.88; V 2.98 -1.56 -1.55; V -2.98 0.93 -2.00; V -1.26 -0.65 -3.73; V 1.29 -0.65 -3.73; V -1.18 -3.77 -1.28"}, "site at the brink": {"energy_over_the_terrace_site_eV": 0.131, "nearest_neighbours_A": "1 V at 2.40, 1 V at 2.42, 1 V at 2.63, 1 V at 2.69", "distance_beyond_the_edge's_row_A": -1.05, "height_over_the_edge's_row_A": 1.87, "most_displaced_atom_of_the_slab": "V, by 0.20 Å", "adatom's_Bader_charge_e": -0.98, "adatom's_Hirshfeld_moment_muB_along_the_top_layer's": 0.0, "change_in_the_work_function_eV": -0.04, "atoms_around_the_adatom_A": "Pt 0.00 0.00 0.00; V -0.73 -1.57 -1.66; V 1.01 1.00 -1.95; V -1.58 0.91 -1.89; V 1.84 -1.24 -1.53; V 0.16 -0.62 -3.71; V -3.25 -1.32 -1.62; V 0.17 3.31 -2.40; V 3.55 0.90 -1.94"}, "saddle of the descent by a hop": {"energy_over_the_terrace_site_eV": 1.455, "nearest_neighbours_A": "1 V at 2.32, 1 V at 2.34", "distance_beyond_the_edge's_row_A": 0.9, "height_over_the_edge's_row_A": 1.63, "most_displaced_atom_of_the_slab": "V, by 0.11 Å", "adatom's_Bader_charge_e": -0.8, "adatom's_Hirshfeld_moment_muB_along_the_top_layer's": 0.0, "change_in_the_work_function_eV": 0.1, "adatom's_rough_share_of_the_motion_along_the_path": 0.88, "atoms_around_the_adatom_A": "Pt 0.00 0.00 0.00; V 1.37 0.61 -1.78; V -1.40 0.61 -1.78; V 0.43 -1.05 -3.31; V 0.41 2.90 -2.05; V -0.40 1.36 -3.82; V -2.17 -1.05 -3.38"}, "saddle of the descent by exchange": {"energy_over_the_terrace_site_eV": 0.501, "nearest_neighbours_A": "1 V at 2.51, 1 V at 2.52, 1 V at 2.62, 1 V at 2.64, 1 V at 2.73, 1 V at 2.75", "distance_beyond_the_edge's_row_A": -0.5, "height_over_the_edge's_row_A": 0.94, "most_displaced_atom_of_the_slab": "V, by 1.80 Å, with its neighbours 1 V at 2.22, 1 V at 2.34, 1 Pt at 2.51, 1 V at 2.64 Å", "adatom's_Bader_charge_e": -1.28, "adatom's_Hirshfeld_moment_muB_along_the_top_layer's": 0.02, "change_in_the_work_function_eV": 0.08, "adatom's_rough_share_of_the_motion_along_the_path": 0.39, "atoms_around_the_adatom_A": "Pt 0.00 0.00 0.00; V 0.10 -2.42 -0.65; V -1.18 1.86 -1.21; V 1.51 1.81 -1.14; V 2.40 -0.73 -0.80; V -2.49 -0.59 -0.96; V 0.58 0.08 -2.68; V -1.12 -2.27 -2.50; V -1.97 0.19 -2.97; V 1.55 -2.30 -2.48; V -0.23 2.54 -3.30"}, "site at the step's foot": {"energy_over_the_terrace_site_eV": -0.591, "nearest_neighbours_A": "1 V at 2.42, 1 V at 2.53, 1 V at 2.58, 2 V at 2.75, 1 V at 2.82", "distance_beyond_the_edge's_row_A": 2.35, "height_over_the_edge's_row_A": 0.01, "most_displaced_atom_of_the_slab": "V, by 0.12 Å", "adatom's_Bader_charge_e": -1.18, "adatom's_Hirshfeld_moment_muB_along_the_top_layer's": 0.0, "change_in_the_work_function_eV": 0.07, "atoms_around_the_adatom_A": "Pt 0.00 0.00 0.00; V 0.83 0.72 -2.15; V -0.91 -1.75 -1.59; V -0.92 2.38 -0.36; V 1.60 2.19 -0.45; V -1.78 0.69 -1.98; V 1.70 -1.66 -1.52; V -0.04 -0.85 -3.83; V -0.08 3.09 -2.51; V 3.36 0.71 -2.02; V -3.43 -1.68 -1.58; V -3.46 2.25 -0.46"}, "saddle along the step's foot": {"energy_over_the_terrace_site_eV": -0.134, "nearest_neighbours_A": "1 V at 2.39, 1 V at 2.48, 1 V at 2.49", "distance_beyond_the_edge's_row_A": 2.34, "height_over_the_edge's_row_A": 0.01, "most_displaced_atom_of_the_slab": "V, by 0.20 Å", "adatom's_Bader_charge_e": -1.17, "adatom's_Hirshfeld_moment_muB_along_the_top_layer's": 0.0, "change_in_the_work_function_eV": 0.08, "adatom's_rough_share_of_the_motion_along_the_path": 0.9, "atoms_around_the_adatom_A": "Pt 0.00 0.00 0.00; V -0.44 0.75 -2.23; V 0.58 -1.78 -1.63; V 0.41 2.44 -0.36; V 2.13 0.71 -1.95; V -1.96 -1.65 -1.50; V -2.06 2.20 -0.44; V -2.97 0.70 -2.06; V 2.92 2.34 -0.38; V 3.08 -1.72 -1.55; V -1.23 -0.89 -3.84; V 1.36 -0.85 -3.82; V 1.28 3.09 -2.52"}}, "clean_surface": {"work_function_eV": {"PBEsol": 4.48, "r²SCAN+rVV10": 4.45, "RPBE": 4.24}, "largest_Hirshfeld_moment_of_an_atom_muB": {"PBEsol": 0.64, "r²SCAN+rVV10": 2.31, "RPBE": 1.67}}, "free_atom": {"moment_muB": {"PBEsol": 2.0, "r²SCAN+rVV10": 2.0, "RPBE": 2.0}, "has_fractional_occupations_in": ["PBEsol"]}, "notes_on_the_results": {"doubts": ["For the saddle of the descent by exchange, the program warned in PBEsol that it couldn't confirm the electronic state as the lowest.", "For the clean slab, the program warned in RPBE of saddle point.", "For the terrace site, the program warned in RPBE that it couldn't confirm the electronic state as the lowest."]}, "run_times": ["r²SCAN+rVV10 relaxation of a bulk metal in the DFT code (1 atoms): 10 s on 8 vCPUs (AMD EPYC).", "r²SCAN+rVV10 relaxation of a clean slab (80 atoms): 12,886 s on 16 vCPUs (AMD EPYC).", "PBEsol relaxation of a bulk metal in the DFT code (1 atoms): 11 s on 8 vCPUs (AMD EPYC).", "PBEsol relaxation of a clean slab, 2 runs (80 atoms): 578 to 2,533 s each on 16 vCPUs (Intel Xeon).", "search for sites and paths on the learned potential PET-OMat-S v1.0.0 (81 atoms): 392 s on 8 vCPUs (AMD EPYC).", "PBEsol single points that steer the search in the DFT code, 7 runs (81 atoms): 34 to 37 s each on one H100.", "search for sites and paths on the learned potential PET-OMAD-S v1.0.0, corrected to the DFT points so far, 4 runs (81 atoms): 201 to 1,285 s each on 8 vCPUs (AMD EPYC, Intel Xeon).", "PBEsol points that settle a minimum, and its search for lower states, in the DFT code, 3 runs (81 atoms): 60 to 94 s each on one H100.", "PBEsol points that settle a saddle, and its search for lower states, in the DFT code, 5 runs (81 atoms): 59 to 170 s each on one H100.", "PBEsol single point of a clean slab, with the search for lower states, in the DFT code (80 atoms): 1,131 s on 16 vCPUs (Intel Xeon 6975P-C).", "PBEsol states of a free atom in the DFT code (1 atoms): 16 s on 8 vCPUs (AMD EPYC).", "PBEsol single points for the adatom's vibrations in the DFT code, 6 runs (81 atoms): 35 to 45 s each on one H100.", "r²SCAN+rVV10 single point of a clean slab, with the search for lower states, in the DFT code (80 atoms): 50 s on one H100.", "r²SCAN+rVV10 states of a free atom in the DFT code (1 atoms): 323 s on 8 vCPUs (AMD EPYC).", "r²SCAN+rVV10 points that settle a minimum, and its search for lower states, in the DFT code, 6 runs (81 atoms): 84 to 225 s each on one H100.", "r²SCAN+rVV10 points that settle a saddle, and its search for lower states, in the DFT code, 9 runs (81 atoms): 116 to 241 s each on one H100.", "r²SCAN+rVV10 single points that steer the search in the DFT code, 5 runs (81 atoms): 43 to 108 s each on one H100.", "search for sites and paths on the learned potential PET-OMAD-S v1.0.0, corrected to the DFT points so far, 4 runs (81 atoms): 355 to 586 s each on 16 vCPUs (AMD EPYC, Intel Xeon).", "RPBE relaxation of a bulk metal in the DFT code (1 atoms): 10 s on 8 vCPUs (AMD EPYC).", "RPBE relaxation of a clean slab, 2 runs (80 atoms): 607 to 1,824 s each on 16 vCPUs (AMD EPYC 9755, Intel Xeon 6975P-C).", "RPBE single point of a clean slab, with the search for lower states, in the DFT code (80 atoms): 1,165 s on 16 vCPUs (Intel Xeon 6975P-C).", "RPBE states of a free atom in the DFT code (1 atoms): 24 s on 8 vCPUs (AMD EPYC).", "RPBE points that settle a minimum, and its search for lower states, in the DFT code, 3 runs (81 atoms): 103 to 119 s each on one H100.", "RPBE points that settle a saddle, and its search for lower states, in the DFT code, 5 runs (81 atoms): 109 to 152 s each on one H100."]}